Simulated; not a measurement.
{"formula": "Y3Sc2Cu3", "space_group": "Immm", "property": "electric field gradients and quadrupole couplings", "method": {"name": "r²SCAN", "program": "dft", "known_error": "In our tests on 74 crystals, 83 quadrupole couplings of various elements lay typically 10% from the measured ones, and within 25% four times in five, though small ones can be far off."}, "notes": ["The gradients are for atoms at rest. Vzz is the tensor's principal value of largest size. A coupling is the size of eQVzz/h, for the isotope's tabulated quadrupole moment Q (Stone, IAEA, INDC(NDS)-0833, 2021). A site's number counts its element's sites in the structure's order."], "caution": "Some of these results are doubtful; see the notes after them.", "values": {"sites": {"Y1": {"Vzz_1e21_V_per_m2": -2.46, "asymmetry": 0.57}, "Y2": {"Vzz_1e21_V_per_m2": 2.13, "asymmetry": 0.88}, "Sc": {"Vzz_1e21_V_per_m2": 3.34, "asymmetry": 0.28, "isotope": "45Sc", "quadrupole_coupling_size_MHz": 17.8, "highest_NQR_line_MHz": 3.78}, "Cu1": {"Vzz_1e21_V_per_m2": 0.5, "asymmetry": 0.47, "Vzz_axis": "along c", "isotope": "63Cu", "quadrupole_coupling_size_MHz": 2.69, "highest_NQR_line_MHz": 1.39}, "Cu2": {"Vzz_1e21_V_per_m2": -0.93, "asymmetry": 0.37, "Vzz_axis": "along b", "isotope": "63Cu", "quadrupole_coupling_size_MHz": 4.95, "highest_NQR_line_MHz": 2.53}}}, "structure": {"cell": {"a": 3.443, "b": 4.966, "c": 20.371}, "sites": [["Y", "2a", 0, 0, 0], ["Y", "4j", 0.5, 0, 0.3807], ["Sc", "4i", 0, 0, 0.228], ["Cu", "2c", 0.5, 0.5, 0], ["Cu", "4j", 0.5, 0, 0.1223]], "relaxed_in": "r²SCAN", "starting_structure": "a calculated one from the Alexandria database"}, "ground_state": {"method": "r²SCAN", "program": "dft", "energy_above_hull_meV_per_atom": 45, "magnetic_order": "none"}, "notes_on_the_results": {"notes": ["By Löwdin's projections, Cu1's d orbitals hold 9.71 electrons, and dxy + dx²−y² − (dxz + dyz)/2 − dz² is 0.00, with z along the axis of Vzz; Cu2's d orbitals hold 9.69 electrons, and dxy + dx²−y² − (dxz + dyz)/2 − dz² is 0.00, with z along the axis of Vzz. These counts move charge from anions to cations, so they compare only between sites with like neighbours, and to about 0.03 electron. A positive imbalance makes Vzz more positive, but uneven p orbitals, which aren't counted, often outweigh it.", "At Y1, Y2 and Sc, a coarser mesh of k-points may change the gradient by up to a quarter, or by 0.04 × 10²¹ V/m² where it is small.", "Where the asymmetry is near 1, Vzz's sign and axis say little."]}, "run_times": {"this_property": ["r²SCAN single point with electric field gradients, 2 runs (8 atoms): 16 s (1,280 k-points) and 23 s (2,304 k-points) on 16 vCPUs (AMD EPYC).", "r²SCAN single point (8 atoms, 512 k-points): 40 s on 4 vCPUs (AMD EPYC).", "Together these used 13 vCPU-minutes."]}}